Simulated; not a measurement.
{"film": "amorphous In–Zn oxide (In:Zn = 2:1)", "defect": "one added H", "method": "Plane-wave PAW DFT in VASP 6.6.1, with the potentials In_d, Ga_d_GW, Zn, O and H, at 450 eV, in a periodic amorphous cell of about 72 metal atoms, made self-consistent at the one k-point (¼, ¼, ¼). Each run begins with a rough one in PBEsol, which in a charged cell gives a BRMIX warning, as it starts from neutral atoms. Every run is a single point at a structure that r²SCAN relaxed in our DFT code, in a cell that a learned potential had quenched. A defect's structure is a minimum from a search about one site. It needn't be the lowest there, nor its charge the stable one. The cell has one defect for about 100 O, and a uniform background cancels any charge. Its O are matched to the perfect film's by the least movement, which also names any vacant site, and a distance from the defect is from the nearest of that site and its H. r²SCAN and LAK are meta-GGAs, and HSE06 is a screened hybrid. A shift is a core electron's binding energy, as XPS sees it, less its element's mean in the perfect cell. An initial-state shift has no hole, and is that of the depth of r²SCAN's 1s level, for the metals too. A shift with the hole comes from the cost in total energy of taking an electron from one atom's O 1s, In 3d, Ga 2p or Zn 2p shell and out of the cell, while the valence electrons relax, without spin, and the atoms and the other core electrons are held. That cost less the 1s level's depth is set against its mean over eight O, or two atoms of that metal, drawn at random from the perfect cell, and the difference is added to the initial-state shift. A defect's cell is aligned with the perfect one on the levels of the half of the atoms that lie furthest from the defect. The atoms described are any hydroxyl's O, the nearest metal to any H on metal and, where electrons are trapped, the nearby metal or pair of metals whose spheres gain most s electrons in r²SCAN. Beside an H, those must also match the metals that hold the electrons in our DFT code. If that leaves no O or no metal, the most changed one is added, which is that within 4 Å whose 1s level the defect moves most, up or down. In, Ga and Zn count as bonded to O within 2.65, 2.35 and 2.5 Å, and to H within 2.45, 2.2 and 2.25, and H to O within 1.3.", "film's_making": "The film is modelled by 8 cubic, periodic and stoichiometric cells of 168 atoms, with no surface and no hydrogen of their own. A learned potential cooled each from a melt, at 30 K/ps from 1,900 to 700 K, at no pressure. Most compositions were cooled more slowly, but those like this one then tend to crystallise. r²SCAN relaxed the cells to zero pressure, though a cube keeps a shear stress of about 1 GPa, and aged them: it put a vacancy (neutral, and +2) or a proton at each O, or a hydride beside each metal atom, relaxed, undid that and relaxed again, and kept any form that was over 0.04 eV lower with no O–O or metal–metal bond. A wider search can still find lower ones. A sputtered or ALD film isn't made so, and its structure may differ.", "known_errors": "An initial-state shift can have the wrong sign beside a defect: in our first 450 or so defects, r²SCAN's hole added 0.4 to 1.0 eV at a hydroxyl, and took 0.3 to 1.0 eV from a metal with trapped electrons, 0.2 ± 0.1 from a hydride's metal and 0.1 ± 0.2 from an O beside a vacancy. Beside a charged defect that was alone, with no free carriers, the shifts would be roughly 0.2 eV higher for each positive charge and lower for each negative one, which can be 100% of them, and that isn't added. The few drawn atoms leave the zero of the shifts with a hole unsure by about 0.04 eV, or 8% of a shift of 0.5 eV. In five defects' cells, a cutoff of 600 eV or four k-points moved r²SCAN's shifts by at most 0.01 eV, or 2% of their mean size. Between gases, such shifts were within about 5% of those of PySCF with all electrons, though each metal had only two or three gases. No larger cell was tried, and no second code has repeated a film.", "lab_check": "Against hydroxyls' measured O 1s shifts in eight crystalline hydroxides and oxyhydroxides, r²SCAN's were 14% (0.16 eV) off on average, mostly too small, which passes our bar of 25%. LAK's and HSE06's were 12% off. In amorphous InGaZnO₄, ZnGa₂O₄ and ZnAl₂O₄, seven separations of O 1s from a metal's line, less the same in that metal's own oxide, were 92% (0.23 eV) off in r²SCAN, which misses that bar, though the sources themselves scatter by 0.1 to 0.3 eV. The shifts of metal–metal bonds in GaSe and InSe had the right sign and were 33% too small, but are too few for a test. No shift at a vacancy or a hydride was checked.", "series": "XPS shifts: added H atoms in amorphous In–Zn oxide (In:Zn = 2:1)", "cell": {"name": "cell 5, site 150", "atoms_with_no_defect": "In48 Zn24 O96", "side_Å": 12.98, "film's_density_g/cm³": 6.48}, "charge": "+1", "hydrogen_is": "a hydroxyl", "atoms_within_4_Å_of_the_defect_or_described_below,_by_their_numbers_in_this_cell,_xyz_in_Å": "H 168: 0.00 0.00 0.00; O 150: -0.68 -0.51 0.47; O 151: 0.84 2.04 -0.52; O 97: 1.86 0.03 1.66; In 34: 0.83 1.91 1.52; In 46: 0.46 -1.44 2.12; In 36: -1.63 -1.20 -1.67; O 89: 0.28 -0.96 -2.47; In 19: -2.49 0.80 0.65; O 165: -2.18 0.85 -1.42; Zn 59: 1.67 -1.75 -1.44; O 75: 1.05 -2.69 0.31; O 93: -1.28 2.05 1.93; O 140: 3.09 -0.30 -1.17; O 138: -3.19 -1.38 0.00; In 15: 2.73 1.78 -1.45; O 81: -0.37 -0.39 3.75; In 12: 3.70 -0.51 0.90; O 86: -1.51 -3.36 -1.37", "about_this_form": ["A wider search in r²SCAN has since found a lower form at this site and charge.", "The film doesn't go back once this defect is undone, so its changes include a lasting rearrangement."], "atoms": [{"line": "O 1s of atom 150", "is": "a hydroxyl's O", "neighbours_(and_how_many_O_each_metal_has)": "In at 2.21 Å (5 O), In at 2.25 Å (6 O), In at 2.45 Å (6 O); H at 0.975 Å", "from_the_defect_Å": 0.98, "in_the_perfect_film": "In at 2.03 Å (5 O), In at 2.15 Å (6 O), In at 2.18 Å (6 O)", "moved_from_there_Å": 1.62, "initial-state_shift_in_r²SCAN_eV": 1.09, "of_which_the_change_from_the_perfect_film_eV": 1.29, "shift_with_the_hole_eV": {"r²SCAN": 1.89, "LAK": 2.06, "HSE06": 1.93}}, {"line": "In 3d of atom 46", "is": "the most changed metal within 4 Å", "neighbours": "O at 2.09, 2.12, 2.15, 2.21 and 2.28 Å; nearest metal Zn at 3.25 Å", "from_the_defect_Å": 2.61, "in_the_perfect_film": "O at 2.03, 2.05, 2.13, 2.14 and 2.41 Å; nearest metal In at 3.09 Å", "moved_from_there_Å": 0.12, "initial-state_shift_in_r²SCAN_eV": 0.61, "of_which_the_change_from_the_perfect_film_eV": 0.5, "shift_with_the_hole_eV": {"r²SCAN": 0.61, "LAK": 0.64, "HSE06": 0.63}}], "other_atoms_within_4_Å": {"columns": "the atom (and its neighbours), its distance from the defect in Å, its initial-state shift in r²SCAN, and the change in that from the perfect film, in eV", "rows": ["O 151 (In2Zn) 2.27 0.23 0.11", "O 97 (In3) 2.50 -0.01 -0.24", "In 34 (4 O) 2.57 0.61 0.04", "In 36 (6 O, was 5 O) 2.63 0.06 0.03", "O 89 (In2Zn) 2.66 -0.07 -0.01", "In 19 (6 O, was 5 O) 2.70 0.17 -0.33", "O 165 (In3) 2.74 -0.12 -0.24", "Zn 59 (4 O) 2.82 0.15 0.28", "O 75 (In2Zn2) 2.90 0.48 0.61", "O 93 (In4) 3.10 0.37 -0.15", "O 140 (In3Zn) 3.32 0.25 -0.01", "O 138 (In4Zn) 3.48 0.22 0.15", "In 15 (5 O) 3.56 0.12 0.00", "O 81 (In4) 3.79 0.16 0.02", "In 12 (5 O) 3.85 0.31 -0.10", "O 86 (In3Zn) 3.93 0.48 0.21"]}, "initial-state_shifts_in_r²SCAN_of_the_cell's_95_O_other_than_a_hydroxyl's": {"mean_change_from_the_perfect_film_of_the_10_within_4_Å_eV": 0.04, "greatest_eV": {"here": 0.75, "at_the_same_sites_in_the_perfect_film": 0.73}, "number_over_+0.8_eV": {"here": 0, "at_the_same_sites_in_the_perfect_film": 0}}, "rough_addition_to_the_shifts_beside_the_defect_if_it_were_alone,_with_no_background_or_free_carriers,_as_a_point_charge_in_the_film's_calculated_static_permittivity_eV": 0.18, "mean_seconds_for_one_hole_on_16_vCPUs,_with_the_last_two_starting_from_r²SCAN's_orbitals": {"the start in PBEsol": 286, "r²SCAN": 784, "LAK": 772, "HSE06": 2667}, "run_times": ["r²SCAN ground state, with core levels and field gradients, in VASP, 2 runs (168 to 169 atoms): 703 to 785 s each on 16 vCPUs (AMD EPYC, Intel Xeon).", "single points with a core hole in r²SCAN, then LAK, then HSE06, in VASP, 2 runs (169 atoms): 3,200 to 5,819 s each on 16 vCPUs (AMD EPYC, Intel Xeon).", "LAK ground state, with core levels and field gradients, in VASP (169 atoms): 681 s on 16 vCPUs (Intel Xeon).", "HSE06 ground state, with core levels and field gradients, in VASP (169 atoms): 2,897 s on 16 vCPUs (AMD EPYC)."]}